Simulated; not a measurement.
{"film": "amorphous Ga–Zn oxide (Ga:Zn = 1:2)", "defect": "an oxygen vacancy", "method": "Plane-wave PAW DFT in VASP 6.6.1, with the potentials In_d, Ga_d_GW, Zn, O and H, at 450 eV, in a periodic amorphous cell of about 72 metal atoms, made self-consistent at the one k-point (¼, ¼, ¼). Each run begins with a rough one in PBEsol, which in a charged cell gives a BRMIX warning, as it starts from neutral atoms. Every run is a single point at a structure that r²SCAN relaxed in our DFT code, in a cell that a learned potential had quenched. A defect's structure is a minimum from a search about one site. It needn't be the lowest there, nor its charge the stable one. The cell has one defect for about 100 O, and a uniform background cancels any charge. Its O are matched to the perfect film's by the least movement, which also names any vacant site, and a distance from the defect is from the nearest of that site and its H. r²SCAN and LAK are meta-GGAs, and HSE06 is a screened hybrid. A quadrupole coupling, as NMR sees it, is C_Q = eQV_zz/h, where V_zz is the largest principal value in size of the electric field gradient at the nucleus, with the atoms at rest and no spin. η is that tensor's asymmetry, from 0 to 1, and near 1 the sign of C_Q means little. Q is 2.85783 for ²H, −25.58 for ¹⁷O, 772 for ¹¹⁵In, 107 for ⁷¹Ga and 122 for ⁶⁷Zn, in mb (Pyykkö, Mol. Phys. 116, 1328, 2018), the last good to 8%. The cores are frozen, so their polarisation is left out. The atoms described are any H, any hydroxyl's O, the nearest metal to any H on metal and, where electrons are trapped, the nearby metal or pair of metals whose spheres gain most s electrons in r²SCAN. Beside an H, those must also match the metals that hold the electrons in our DFT code. If that leaves no O or no metal, the most changed one is added, which is that within 4 Å whose 1s level the defect moves most, up or down. In, Ga and Zn count as bonded to O within 2.65, 2.35 and 2.5 Å, and to H within 2.45, 2.2 and 2.25, and H to O within 1.3.", "film's_making": "The film is modelled by 7 cubic, periodic and stoichiometric cells of 156 atoms, with no surface and no hydrogen of their own. A learned potential cooled each from a melt, at 30 K/ps from 1,900 to 700 K, at no pressure. Most compositions were cooled more slowly, but those like this one then tend to crystallise. 1 more of this film's cells was dropped for beginning to crystallise. r²SCAN relaxed the cells to zero pressure, though a cube keeps a shear stress of about 1 GPa, and aged them: it put a vacancy (neutral, and +2) or a proton at each O, or a hydride beside each metal atom, relaxed, undid that and relaxed again, and kept any form that was over 0.04 eV lower with no O–O or metal–metal bond. A wider search can still find lower ones. A sputtered or ALD film isn't made so, and its structure may differ.", "known_errors": "Against PySCF's r²SCAN with all electrons in 11 small molecules, the gradients at In, Ga and Zn were on average 10 to 12% too small with the usual potentials, and 2 to 4% with semicore ones, which free the next s and p shells. With either they were about 4% too small at O, and 3% too large at H. In four cells of amorphous InGaZnO₄, semicore potentials raised In's by 10%, Ga's by 9% and Zn's by 4%. No value here is corrected for that. In five defects' cells with the usual potentials, a cutoff of 600 eV or four k-points moved an element's in r²SCAN by under 1% on average. No larger cell was tried, and no second code has repeated a film.", "lab_check": "Against seven measured couplings of Zn, Ga and O in crystalline oxides and hydroxides, r²SCAN's median miss was 20%, which misses our bar of 15%, LAK's 20% and HSE06's 18%. r²SCAN's were 20 to 26% too small at three Ga, 43% at the one Zn, and up to 17% too large at three O. With semicore potentials, which we tried afterwards, its median miss was 18%. We found none at In or H, or in a film.", "series": "Quadrupole couplings: oxygen vacancies in amorphous Ga–Zn oxide (Ga:Zn = 1:2)", "cell": {"name": "cell 4, site 104", "atoms_with_no_defect": "Ga24 Zn48 O84", "side_Å": 12.56, "film's_density_g/cm³": 5.14}, "charge": "+2", "metals_about_the_vacant_site_in_the_perfect_film": "Zn4", "atoms_within_4_Å_of_the_defect_or_described_below,_by_their_numbers_in_this_cell,_xyz_in_Å": "the vacant site: 0.00 0.00 0.00; O 122: 1.77 0.60 -0.12; Zn 62: 1.04 0.03 1.62; Zn 41: 1.27 -0.48 -1.63; Zn 40: -2.10 0.36 1.13; O 118: -0.46 0.97 2.24; O 89: 0.92 1.09 -2.60; O 93: -2.20 1.99 0.32; Zn 49: 1.26 2.46 -1.15; O 124: -2.52 -1.43 1.47; Zn 37: -0.87 2.82 1.53; O 78: 1.43 -2.28 -1.97; O 101: 1.59 -1.55 2.55; O 108: 0.42 -3.41 0.58; O 145: -1.72 -2.90 -1.10; Ga 18: 3.24 1.44 0.72; Zn 34: -1.56 -3.14 0.93; O 99: 0.34 3.64 0.10; O 87: 2.71 0.94 2.40; Ga 12: -0.03 -3.40 -1.62; Ga 0: 1.95 -3.08 1.59", "nuclei": [{"nucleus": "¹⁷O of atom 93", "is": "the most changed O within 4 Å", "neighbours_(and_how_many_O_each_metal_has)": "Zn at 1.83 Å (3 O), Zn at 1.90 Å (4 O), Zn at 1.98 Å (4 O)", "from_the_defect_Å": 2.98, "in_the_perfect_film": "Zn at 1.89 Å (3 O), Zn at 1.98 Å (4 O), Zn at 2.08 Å (4 O), Zn at 2.12 Å (4 O)", "moved_from_there_Å": 0.28, "in_the_perfect_film_in_r²SCAN": {"C_Q_MHz": 2.15, "η": 0.92}, "C_Q_MHz": {"r²SCAN": -3.29, "LAK": -3.06, "HSE06": -3.37}, "η": {"r²SCAN": 0.57, "LAK": 0.49, "HSE06": 0.58}}, {"nucleus": "⁶⁷Zn of atom 41", "is": "the most changed metal within 4 Å", "neighbours": "O at 1.84, 1.87 and 1.92 Å; nearest metal Zn at 2.98 Å", "from_the_defect_Å": 2.12, "in_the_perfect_film": "O at 1.89, 1.92, 2.02 and 2.03 Å; nearest metal Zn at 2.74 Å", "moved_from_there_Å": 0.24, "in_the_perfect_film_in_r²SCAN": {"C_Q_MHz": -22.1, "η": 0.68}, "C_Q_MHz": {"r²SCAN": 55.4, "LAK": 56.1, "HSE06": 56.3}, "η": {"r²SCAN": 0.48, "LAK": 0.46, "HSE06": 0.53}}], "other_atoms_within_4_Å": {"columns": "the atom (and its neighbours), its distance from the defect in Å, C_Q in MHz in the perfect film in r²SCAN, the same here in r²SCAN, LAK and HSE06, and η here in r²SCAN", "rows": ["O 122 (GaZn3, was Ga2Zn2) 1.87 2.50 -2.70 -2.57 -2.82 0.90", "Zn 62 (4 O) 1.92 28.2 29.6 30.2 29.9 0.40", "Zn 40 (3 O) 2.41 48.4 45.6 46.1 -47.2 0.93", "O 118 (Zn4) 2.48 -1.63 -1.70 -1.63 -1.74 0.58", "O 89 (Zn4) 2.96 -2.50 0.78 -0.69 -0.84 1.00", "Zn 49 (5 O, was 4 O) 3.00 30.4 -23.6 -24.0 -24.7 0.58", "O 124 (Zn4) 3.25 1.96 2.48 2.33 2.56 0.80", "Zn 37 (4 O) 3.32 24.3 -18.6 -19.0 -19.2 0.77", "O 78 (GaZn3) 3.33 -2.46 3.00 2.90 3.05 0.91", "O 101 (GaZn3) 3.38 -2.11 -1.46 -1.37 -1.58 0.88", "O 108 (Ga2Zn2) 3.49 -3.59 -3.52 -3.34 -3.66 0.24", "O 145 (Ga2Zn) 3.54 -4.47 4.35 3.96 4.54 0.89", "Ga 18 (4 O) 3.62 19.1 18.7 18.6 19.3 0.57", "Zn 34 (4 O) 3.62 16.1 16.1 16.6 16.7 0.86", "O 99 (Zn4) 3.65 2.67 1.87 1.80 1.92 0.34", "O 87 (GaZn3) 3.74 -3.36 3.41 3.27 3.45 0.58", "Ga 12 (5 O) 3.76 22.0 20.9 21.2 21.5 0.35", "Ga 0 (4 O) 3.98 -12.1 -11.3 -11.3 -11.9 0.59"]}, "run_times": ["r²SCAN ground state, with core levels and field gradients, in VASP, 2 runs (155 to 156 atoms): 521 to 664 s each on 16 vCPUs (AMD EPYC, Intel Xeon).", "LAK ground state, with core levels and field gradients, in VASP (155 atoms): 680 s on 16 vCPUs (AMD EPYC).", "HSE06 ground state, with core levels and field gradients, in VASP (155 atoms): 2,127 s on 16 vCPUs (Intel Xeon)."]}